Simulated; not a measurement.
{"material": "amorphous SiO₂/largely crystalline HfO₂ with an oxide layer of 50% Sc and 50% Sr", "family": "dipole layers between amorphous silica and largely crystalline hafnia", "design": {"dopant": "Sr", "codopant": "Sc", "share": 50}, "added_cations_1e14_per_cm2": {"Sc": 3.63, "Sr": 3.63}, "method": "Learned potentials made this structure. NEP89 quenched the two films, and PET-MAD relaxed them, and then, with every mass set to 25 u, melted the middle of the stack at 5000 K, held it at 3200 K for 4.5 ps, cooled it to 1400 K in 9 ps and then to 100 K, and relaxed it. r²SCAN at 500 eV (PAW, Γ point, dipole correction) then relaxed it for up to 12 steps, towards 0.12 eV/Å. Atoms tagged 0 stayed where the potentials put them, and those tagged 2 moved as one body. The undoped stacks' and crystalline oxides' values were calculated beforehand in the DFT code, with the same PAW files. A threshold shift is the vacuum step of a blank, which is the same stack with a layer of HfO₂, less this stack's.", "check_against_measurements": "This method missed its check: for six elements, differences between mean shifts were 0.32 V off, where 0.25 was allowed and predicting no change gives 0.44. That supports a large change's direction, and not its size. The other quantities are unchecked. Measured with Sc alone, in other stacks: −0.05 V for a whole film of its oxide, with fixed charge taken out (Adachi et al., ECS Transactions 11(4), 157, 2007). Measured with Sr alone, in other stacks: the most negative of five caps of unknown dose (Kirsch et al., Applied Physics Letters, 2008), whose shifts were 0.25 to 0.6 V in size (Sivasubramani et al., VLSI Symposium 2007).", "limits": "There is no silicon channel, gate metal or fixed charge, and the layer was put at the interface by hand. The potentials have no explicit long-range electrostatics. PET-MAD's energies favour large dipoles more than r²SCAN's do, so it probably exaggerates differences between layers. The slab's free faces can set its gap. The melt's height is fixed by an assumed volume for each oxide, which the added thickness mostly repeats.", "note": "This is one small glass. Its step scatters from glass to glass by 0.6 to 1.2 V, depending on the layer, so only the mean of many is a prediction. A state's shares are as the DFT code divides it among the atoms, and another division would give other shares.", "zero_of_the_shifts": "The blank only adds HfO₂ to HfO₂, which should shift nothing, yet its vacuum step lies 0.26 ± 0.05 V from that of the stack with no layer, for an unknown cause. So the zero of these shifts is unsure by about that much, and those from the blank were mostly more negative than the measured ones.", "threshold_shift_of_all_cells_V": {"mean": -0.715, "standard_error": 0.079, "cells": 128, "mean_from_the_stack_with_no_layer": -0.45}, "r2SCAN": {"vacuum_step_hafnia_less_silica_eV": 0.292, "slab_gap_eV": 3.44, "highest_filled_state_shares": {"O": 0.95, "Si": 0.0, "Hf": 0.05, "Sc": 0.0, "Sr": 0.0}, "lowest_empty_state_shares": {"O": 0.34, "Si": 0.06, "Hf": 0.01, "Sc": 0.57, "Sr": 0.02}, "threshold_shift_V": -1.26, "largest_force_left_eV_per_angstrom": 0.104, "dopants": {"Sc": {"effective_coordination_number": 4.52, "oxygen_bond_angstrom": 2.061, "share_of_its_oxygens_on_Si": 0.47, "share_of_its_oxygens_on_Hf": 0.53}, "Sr": {"effective_coordination_number": 5.58, "oxygen_bond_angstrom": 2.592, "share_of_its_oxygens_on_Si": 0.59, "share_of_its_oxygens_on_Hf": 0.45}}, "Si_O_Si_bridges": 40, "oxygens_on_one_Si": 16, "O_O_bonds": 0}, "structure_from_the_learned_potentials": {"cell_angstrom": [10.5, 10.5, 29.0], "elements": "O O O Si O O Si O O Si Si Si O O Si Si O Si O Si O Si Si Si O O Si O Si O O O Si Si O O Si O O Si O O Si O O O O O O O O O O Si O Si Si O O Si O O O O O O O O Si O O O O Hf Hf O O O O O O O O Hf Hf O O Hf O O O Hf O O O O Hf Hf O O O O Hf O Hf O O O Hf O Hf Hf O O O O O Hf Hf Hf O O O Hf Hf O O Hf O Hf O O O Hf O Hf O O O O Hf O Hf O O O Sc Sr Sr O O O O Sc O Sr Sc O Sc Sr O O", "tags": "011011110011110001000010000011011101011110111101000011001110011110001010212112212221211212111111112222111222212212111221122122111222221121122211111111111111111111", "positions_angstrom": [[9.99, 1.163, 5.416], [1.394, 10.064, 14.646], [0.347, 0.475, 9.849], [6.334, 0.602, 7.206], [10.235, 8.404, 9.392], [5.448, 3.401, 11.926], [6.197, 1.948, 12.198], [2.404, 7.854, 13.346], [8.33, 4.993, 7.909], [7.31, 4.896, 9.173], [10.241, 1.896, 9.321], [4.456, 8.727, 9.966], [8.548, 10.1, 10.73], [0.244, 3.027, 10.349], [10.016, 8.405, 7.797], [2.273, 7.023, 7.026], [2.165, 5.665, 6.128], [7.229, 7.691, 13.925], [5.89, 4.426, 8.493], [10.462, 2.546, 6.206], [2.137, 4.033, 8.198], [7.879, 7.685, 5.983], [3.81, 3.689, 11.664], [8.198, 4.75, 6.292], [9.816, 9.944, 7.296], [5.176, 10.099, 6.654], [4.969, 8.501, 6.876], [7.59, 0.715, 6.188], [4.446, 2.876, 16.014], [6.719, 6.133, 10.04], [8.616, 7.689, 7.421], [6.513, 1.366, 10.729], [10.066, 4.421, 10.888], [10.108, 9.644, 10.43], [2.608, 6.528, 8.552], [8.499, 4.436, 10.299], [9.007, 10.452, 5.971], [9.988, 4.572, 12.47], [3.377, 4.642, 10.396], [7.643, 0.672, 9.872], [3.294, 2.152, 11.303], [3.49, 7.952, 6.432], [6.193, 6.825, 11.414], [2.903, 2.422, 15.669], [8.633, 1.836, 9.399], [5.428, 1.563, 15.828], [8.546, 9.016, 5.22], [8.68, 7.901, 14.676], [6.987, 0.029, 8.571], [0.841, 7.789, 7.076], [8.214, 6.169, 5.449], [1.482, 3.083, 5.845], [7.511, 6.986, 12.424], [3.813, 0.635, 11.629], [6.249, 7.796, 6.138], [5.566, 3.624, 7.094], [2.23, 5.152, 9.372], [5.646, 8.279, 10.968], [2.746, 10.276, 12.453], [2.477, 4.132, 6.613], [10.492, 2.224, 7.788], [7.474, 2.09, 13.118], [4.252, 10.346, 10.262], [0.207, 9.074, 11.793], [3.045, 8.097, 10.446], [5.664, 2.043, 7.406], [4.088, 3.887, 6.466], [4.992, 8.235, 8.465], [2.639, 9.397, 13.856], [6.736, 4.058, 6.045], [0.825, 5.496, 10.284], [9.41, 3.754, 5.862], [3.536, 0.42, 21.767], [1.138, 9.107, 18.264], [2.124, 5.677, 22.252], [7.586, 9.171, 20.135], [6.526, 9.078, 16.395], [8.744, 2.178, 23.731], [8.746, 9.174, 23.732], [2.025, 4.304, 18.115], [1.008, 0.427, 21.966], [6.26, 3.928, 21.967], [0.686, 9.178, 23.778], [1.329, 6.094, 16.951], [10.04, 0.426, 23.359], [8.081, 7.772, 17.898], [7.779, 0.378, 18.04], [2.124, 9.177, 22.252], [10.385, 4.618, 16.81], [8.745, 5.678, 23.734], [10.179, 9.15, 19.56], [8.962, 1.653, 16.751], [2.289, 0.259, 17.894], [7.488, 1.967, 20.093], [7.55, 2.998, 17.258], [8.217, 0.216, 15.45], [3.605, 7.118, 19.699], [6.266, 1.96, 18.533], [8.788, 7.421, 21.774], [3.494, 9.174, 23.725], [8.788, 0.422, 21.775], [0.686, 2.178, 23.779], [8.876, 8.9, 16.396], [5.158, 7.776, 18.651], [5.819, 10.272, 15.01], [6.26, 0.429, 21.966], [3.535, 3.924, 21.768], [1.007, 3.927, 21.964], [4.788, 7.427, 23.353], [7.571, 5.924, 20.043], [7.376, 9.178, 22.259], [2.122, 2.178, 22.251], [10.293, 5.896, 19.148], [5.934, 2.177, 23.78], [5.14, 0.183, 18.58], [4.732, 2.266, 19.894], [2.174, 2.203, 20.072], [4.787, 0.426, 23.352], [10.04, 3.926, 23.358], [0.157, 3.995, 18.68], [9.941, 2.081, 18.566], [1.009, 7.426, 21.965], [6.261, 7.428, 21.968], [3.503, 3.904, 19.566], [4.788, 3.926, 23.352], [5.934, 5.676, 23.78], [10.311, 10.312, 17.023], [6.46, 9.155, 18.439], [4.724, 5.426, 19.401], [7.374, 2.178, 22.258], [3.493, 2.175, 23.722], [3.495, 5.678, 23.723], [0.688, 5.676, 23.778], [10.04, 7.426, 23.358], [2.357, 7.402, 18.116], [8.948, 7.251, 19.722], [3.537, 7.422, 21.767], [4.693, 3.275, 17.612], [2.352, 5.601, 20.241], [8.785, 3.925, 21.775], [7.375, 5.678, 22.26], [5.934, 9.179, 23.78], [3.404, 0.636, 19.633], [2.564, 9.2, 20.02], [5.0, 4.14, 15.113], [10.432, 2.03, 15.399], [1.522, 0.95, 16.07], [9.28, 0.173, 13.382], [1.147, 3.911, 14.352], [6.269, 6.622, 14.696], [6.742, 9.202, 13.574], [5.058, 0.886, 12.731], [5.135, 6.001, 12.298], [8.945, 0.483, 19.747], [3.989, 9.541, 14.744], [6.455, 5.575, 17.807], [4.204, 5.713, 14.159], [0.174, 7.8, 16.83], [1.621, 7.623, 11.582], [7.444, 4.558, 13.413], [2.455, 5.786, 15.397], [3.126, 4.319, 12.975]]}, "structure_after_r2SCAN": {"cell_angstrom": [10.5, 10.5, 29.0], "elements": "O O O Si O O Si O O Si Si Si O O Si Si O Si O Si O Si Si Si O O Si O Si O O O Si Si O O Si O O Si O O Si O O O O O O O O O O Si O Si Si O O Si O O O O O O O O Si O O O O Hf Hf O O O O O O O O Hf Hf O O Hf O O O Hf O O O O Hf Hf O O O O Hf O Hf O O O Hf O Hf Hf O O O O O Hf Hf Hf O O O Hf Hf O O Hf O Hf O O O Hf O Hf O O O O Hf O Hf O O O Sc Sr Sr O O O O Sc O Sr Sc O Sc Sr O O", "tags": "011011110011110001000010000011011101011110111101000011001110011110001010212112212221211212111111112222111222212212111221122122111222221121122211111111111111111111", "positions_angstrom": [[9.99, 1.163, 5.416], [1.44, 10.157, 14.523], [0.348, 0.478, 9.839], [6.334, 0.602, 7.206], [10.211, 8.413, 9.393], [5.448, 3.508, 11.876], [6.222, 2.071, 12.12], [2.574, 7.952, 13.314], [8.33, 4.993, 7.909], [7.31, 4.896, 9.173], [10.24, 1.899, 9.321], [4.473, 8.787, 9.944], [8.55, 10.139, 10.729], [0.213, 3.013, 10.382], [10.016, 8.405, 7.797], [2.273, 7.023, 7.026], [2.165, 5.665, 6.128], [7.172, 7.778, 13.829], [5.89, 4.426, 8.493], [10.462, 2.546, 6.206], [2.137, 4.033, 8.198], [7.879, 7.685, 5.983], [3.812, 3.773, 11.625], [8.198, 4.75, 6.292], [9.816, 9.944, 7.296], [5.176, 10.099, 6.654], [4.969, 8.501, 6.876], [7.59, 0.715, 6.188], [4.424, 3.031, 15.847], [6.725, 6.161, 9.996], [8.616, 7.689, 7.421], [6.525, 1.477, 10.657], [10.046, 4.438, 10.874], [10.098, 9.655, 10.431], [2.608, 6.528, 8.552], [8.488, 4.429, 10.281], [9.007, 10.452, 5.971], [9.975, 4.628, 12.446], [3.396, 4.703, 10.346], [7.644, 0.698, 9.861], [3.318, 2.23, 11.242], [3.49, 7.952, 6.432], [6.184, 6.868, 11.354], [2.888, 2.558, 15.514], [8.635, 1.841, 9.349], [5.421, 1.727, 15.714], [8.546, 9.016, 5.22], [8.618, 7.972, 14.576], [6.987, 0.029, 8.571], [0.841, 7.789, 7.076], [8.214, 6.169, 5.449], [1.482, 3.083, 5.845], [7.483, 6.988, 12.375], [3.858, 0.722, 11.552], [6.249, 7.796, 6.138], [5.566, 3.624, 7.094], [2.216, 5.16, 9.359], [5.676, 8.34, 10.917], [2.794, 10.349, 12.363], [2.477, 4.132, 6.613], [10.492, 2.224, 7.788], [7.484, 2.211, 13.054], [4.297, 10.418, 10.193], [0.239, 9.113, 11.785], [3.046, 8.182, 10.394], [5.664, 2.043, 7.406], [4.088, 3.887, 6.466], [4.992, 8.235, 8.465], [2.74, 9.52, 13.799], [6.736, 4.058, 6.045], [0.799, 5.472, 10.227], [9.41, 3.754, 5.862], [3.44, 0.571, 21.541], [1.074, 9.239, 18.057], [2.027, 5.828, 22.026], [7.498, 9.329, 19.914], [6.515, 9.212, 16.2], [8.648, 2.329, 23.506], [8.65, 9.325, 23.507], [2.017, 4.441, 17.897], [0.912, 0.578, 21.741], [6.163, 4.079, 21.741], [0.59, 9.329, 23.553], [1.211, 6.207, 16.804], [9.944, 0.577, 23.133], [7.994, 7.888, 17.724], [7.734, 0.499, 17.793], [2.028, 9.328, 22.026], [10.359, 4.625, 16.657], [8.649, 5.829, 23.508], [10.095, 9.273, 19.322], [8.924, 1.8, 16.567], [2.235, 0.399, 17.702], [7.404, 2.087, 19.849], [7.507, 3.13, 17.021], [8.157, 0.36, 15.214], [3.515, 7.269, 19.49], [6.188, 2.088, 18.296], [8.691, 7.572, 21.549], [3.398, 9.326, 23.499], [8.692, 0.573, 21.55], [0.59, 2.329, 23.554], [8.803, 9.034, 16.247], [5.045, 7.93, 18.406], [5.935, 10.472, 14.821], [6.164, 0.58, 21.741], [3.439, 4.075, 21.543], [0.911, 4.078, 21.738], [4.692, 7.578, 23.128], [7.492, 6.071, 19.825], [7.28, 9.329, 22.034], [2.026, 2.329, 22.026], [10.22, 5.97, 18.921], [5.838, 2.328, 23.554], [5.069, 0.314, 18.399], [4.654, 2.4, 19.669], [2.072, 2.388, 19.824], [4.691, 0.577, 23.126], [9.944, 4.077, 23.132], [0.193, 4.058, 18.56], [9.904, 2.184, 18.35], [0.913, 7.577, 21.74], [6.165, 7.579, 21.743], [3.474, 4.069, 19.36], [4.692, 4.077, 23.127], [5.838, 5.827, 23.555], [10.275, 10.442, 16.785], [6.369, 9.28, 18.232], [4.667, 5.603, 19.229], [7.278, 2.329, 22.033], [3.397, 2.326, 23.497], [3.398, 5.829, 23.498], [0.591, 5.827, 23.553], [9.944, 7.577, 23.132], [2.27, 7.536, 17.906], [8.894, 7.355, 19.51], [3.441, 7.574, 21.542], [4.668, 3.474, 17.429], [2.26, 5.748, 20.007], [8.689, 4.076, 21.55], [7.279, 5.829, 22.035], [5.838, 9.33, 23.554], [3.328, 0.794, 19.425], [2.469, 9.344, 19.803], [4.979, 4.284, 14.943], [10.392, 2.081, 15.141], [1.513, 1.078, 15.921], [9.57, 0.458, 13.362], [1.105, 4.02, 14.276], [6.197, 6.73, 14.623], [6.661, 9.246, 13.407], [5.097, 0.992, 12.656], [5.066, 6.099, 12.206], [8.849, 0.586, 19.543], [4.057, 9.749, 14.682], [6.388, 5.735, 17.608], [4.123, 5.886, 14.051], [0.068, 7.912, 16.669], [1.688, 7.707, 11.61], [7.333, 4.638, 13.554], [2.353, 5.921, 15.254], [3.079, 4.423, 12.894]]}, "run_times": ["melt and quench of 2 cells with the learned potential PET-MAD, 64 runs (162 atoms): 1,805 to 4,701 s each on 4 vCPUs (AMD EPYC, Intel Xeon).", "r²SCAN relaxation, 128 runs (162 atoms): 118 to 1,779 s each on 16 vCPUs (AMD EPYC, Intel Xeon).", "HSE06 single point, 4 runs (162 atoms): 430 to 992 s each on 16 vCPUs (AMD EPYC, Intel Xeon)."]}